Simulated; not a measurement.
{"material": "amorphous Fe₃₀Ni₃₀Co₂₈Zr₁₂", "nominal_atomic_percent": {"Co": 28.0, "Fe": 30.0, "Ni": 30.0, "Zr": 12.0}, "how_its_cells_were_made": "The learned potential PET-OMat-S 1.0 cooled 4 melts of about 100 atoms (starting temperature 1600 to 1800 K) at 12 to 42 K/ps, with its pressure corrected to DFT's, to 45% of their starting temperature, and then to 300 K in a few ps. VASP, in r²SCAN at one k-point, with collinear spin from a ferromagnetic start, then relaxed each glass's atoms and volume at 0 K. So fast a quench leaves more disorder than a real glass has, and the composition may really crystallise or unmix.", "cell": "Number 1 of 4. One cell's values scatter about the glass's.", "atoms_in_the_cell": {"Co": 28, "Fe": 30, "Ni": 30, "Zr": 12}, "structure": {"method": "A learned potential's quench, relaxed in r²SCAN by VASP.", "cubic_cell_side_angstrom": 10.778, "positions_angstrom": {"Co": [[8.44, 3.87, 8.45], [1.47, 5.33, 8.44], [0.4, 9.14, 6.78], [6.36, 10.58, 7.78], [4.3, 9.23, 7.6], [9.37, 7.5, 9.65], [10.12, 0.45, 0.25], [4.57, 2.46, 9.14], [3.27, 7.14, 8.48], [6.75, 2.09, 8.27], [5.13, 7.81, 5.1], [8.47, 5.32, 10.42], [0.48, 8.61, 10.73], [9.63, 2.11, 2.29], [3.12, 3.57, 4.85], [10.18, 1.7, 4.63], [6.37, 5.16, 0.75], [2.71, 5.16, 6.52], [6.31, 9.73, 0.65], [5.2, 10.16, 5.59], [3.75, 4.72, 8.66], [8.06, 0.49, 1.48], [1.77, 1.6, 4.91], [5.18, 6.25, 9.89], [7.14, 7.44, 0.04], [5.55, 8.39, 9.27], [0.82, 0.82, 2.77], [7.87, 2.32, 3.82]], "Fe": [[9.71, 3.95, 4.13], [10.41, 4.53, 1.67], [1.67, 10.62, 0.81], [7.79, 8.99, 8.82], [6.51, 8.39, 6.93], [9.2, 7.71, 7.1], [8.77, 9.31, 0.22], [4.08, 1.42, 5.15], [4.14, 10.35, 1.18], [7.28, 4.41, 4.58], [0.85, 7.66, 8.6], [9.28, 1.62, 8.63], [4.41, 3.88, 0.27], [2.14, 3.48, 9.77], [6.16, 4.28, 9.17], [5.13, 6.21, 7.31], [9.09, 6.9, 1.26], [9.94, 5.64, 8.41], [10.13, 9.94, 8.81], [0.42, 6.29, 6.26], [0.75, 3.69, 5.68], [5.63, 1.48, 0.43], [4.89, 7.75, 1.03], [0.34, 1.09, 6.87], [2.42, 2.53, 7.3], [4.7, 3.5, 6.83], [4.41, 4.86, 2.53], [8.79, 2.69, 6.28], [6.46, 1.79, 5.91], [0.76, 2.27, 0.85]], "Ni": [[10.44, 3.75, 10.07], [3.22, 8.79, 10.3], [5.32, 8.99, 3.02], [10.76, 3.39, 7.79], [0.2, 5.99, 10.56], [0.53, 10.36, 4.83], [3.7, 7.17, 3.27], [4.7, 5.49, 4.95], [7.27, 8.84, 4.67], [7.19, 6.5, 5.72], [6.13, 3.16, 2.05], [9.63, 8.76, 4.97], [9.13, 5.06, 6.28], [6.84, 4.39, 6.85], [2.58, 10.56, 6.24], [0.76, 1.61, 9.3], [7.43, 6.38, 8.37], [7.64, 0.39, 9.81], [0.58, 6.84, 1.96], [3.07, 1.47, 10.64], [1.08, 7.97, 4.13], [2.11, 4.17, 1.36], [7.81, 8.84, 2.36], [8.17, 4.54, 2.31], [4.38, 0.96, 7.4], [8.8, 10.76, 3.76], [2.34, 8.43, 1.74], [5.33, 3.16, 4.23], [4.81, 10.74, 9.63], [0.98, 3.13, 3.23]], "Zr": [[1.84, 5.51, 3.73], [9.43, 6.56, 4.0], [10.45, 9.34, 2.39], [2.68, 6.29, 0.19], [2.72, 7.83, 6.09], [2.16, 10.4, 8.72], [6.14, 0.51, 3.27], [6.48, 6.63, 2.96], [8.13, 2.79, 0.21], [3.38, 2.12, 2.4], [8.52, 10.64, 6.4], [2.93, 9.98, 3.69]]}}, "density": {"method": "The volume that VASP's r²SCAN gave after the learned potential's quench.", "known_error": "Against 31 measured amorphous metals it was 3% high on average, and its root-mean-square error in a change was 9%.", "g_per_cm3": 8.2}}